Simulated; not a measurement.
{"material": "R-3m PdCoO₂(01-12) on Pbcn W₂C(101)", "family": "joints between two conductors", "design": {"substrate": "W2C", "film": "PdCoO2", "fit": 1}, "method": "One abrupt interface between two stoichiometric slabs in vacuum, at 0 K, with the film strained to the substrate. Each crystal was relaxed beforehand in r²SCAN+rVV10 in VASP. The learned potential PET-MAD ranked its faces and endings, and with D3 chose the arrangement, and but for a ferromagnet set the film's thinning and inner displacements and each slab's far face, which DFT holds as they are. r²SCAN+rVV10 in our DFT code (PAW, 480 eV, dipole correction) relaxed up to 6 Å on each side of the interface, and the same atoms of each slab alone, for up to three pairs of endings. The values are those of the pair with the highest work of separation less what its two cuts cost in the potential.", "check_against_measurements": {"summary": "The works were compared with published values for 30 pairs. The 6 pairs of solid elements, whose values rest on estimated surface energies, were 0.27 J/m² off (root mean square), but the 24 of a metal on a carbide, nitride or boride, mostly measured as liquid drops and then raised by 28% (the median by which the solid metals' calculated surface energies exceed their liquids' measured surface tensions), were 1.3 J/m² too high on average, and their differences hardly beat predicting none (1.15 against 1.26 J/m²). The work functions of 41 faces, nearly all of elements, were 0.31 eV off, and 0.11 eV too low on average. Works between other compounds, and the distance, are unchecked. About a fifth of the library was added after this comparison: most of its magnets, ordered alloys and semimetals, every crystal of over 24 atoms, and those with Pr, Nd or a noble gas.", "properties": {"work of separation": {"bar": "missed, with an error in a change of 1.18 J/m², against a bar of 0.45 and 1.44 for predicting no change", "least_change_taken_as_resolved": "1.45 J/m²"}, "contact potential": {"bar": "missed, with an error in a change of 0.41 eV, against a bar of 0.30 and 0.82 for predicting no change", "least_change_taken_as_resolved": "0.45 eV"}}}, "warnings": ["Nothing tests whether the two crystals would react, or whether this interface could be grown. Other faces, endings or oxygen contents can give very different values."], "caution": "Some of these results are doubtful; see the notes after them.", "substrate": {"formula": "W2C", "space_group": "Pbcn", "lattice_lengths_A": [4.705, 6.063, 5.194], "face": "(101)", "cells_in_the_ending": 1, "outer_planes_before_relaxing": "W, W₂ at 1.2 Å, WC₂ at 1.5 Å, W at 1.7 Å", "bare_work_function_eV": 4.29}, "film": {"formula": "PdCoO2", "space_group": "R-3m", "lattice_lengths_A": [2.817, 2.817, 17.74], "face": "(01-12)", "cells_in_the_ending": 1, "outer_planes_before_relaxing": "O, PdCo at 0.5 Å, O at 1.1 Å, O at 2.4 Å", "bare_work_function_eV": 5.0}, "fit": "5 cells of PdCoO₂(01-12) on 2 of W₂C(101), with [01-1-1] along [010], in 85.0 Å² and 184 atoms; the film is strained by −0.5% and −1.1% in the plane and +0.9% along its normal", "values": {"work_of_separation_J_per_m2": 3.22, "shortest_distance_across_A": 1.94, "contact_potential_eV": 0.71}, "standard_errors": {"work_of_separation_J_per_m2": 0.09, "contact_potential_eV": 0.13, "shortest_distance_across_A": 0.01}, "definitions": {"work_of_separation_J_per_m2": "The energy to part the interface into two relaxed slabs, with the film still strained.", "shortest_distance_across_A": "The shortest distance between an atom of the substrate and one of the film.", "contact_potential_eV": "The film's work function less the substrate's, on the bare faces that join.", "standard_errors": "Rough allowances for tied endings, a field in a slab or charge in r²SCAN's bands. They aren't statistical, and leave out the method's own error."}, "search": ["the learned potential PET-MAD, with D3's dispersion, relaxed 48 placings of 3 pairs of endings, and has a work of separation of 3.28 J/m² for this one", "W₂C ends, before relaxing and in one cell of its face, in W, W₂ at 1.2 Å, WC₂ at 1.5 Å, W at 1.7 Å", "PdCoO₂ ends, before relaxing and in one cell of its face, in O, PdCo at 0.5 Å, O at 1.1 Å, O at 2.4 Å"], "other_endings": ["in the same DFT with W₂C ending in W₂, WC₂ at 0.4 Å, W at 0.6 Å, W₂ at 1.8 Å, which ranks 0.09 J/m² behind: contact potential +0.45 eV and work of separation 3.03 J/m²", "in the same DFT with W₂C ending in WC₂, W₂ at 0.5 Å, W₂ at 1.7 Å, WC₂ at 2.1 Å, which ranks 0.55 J/m² behind: contact potential +0.43 eV and work of separation 2.66 J/m²", "another pair of endings ties with the first, in this ranking or in the potential's alone, so its values could have come first"], "bonding": "shortest distance across 1.94 Å (O–W, the film's atom first); contacts within 1.17 times their covalent radii and 0.7 Å of both atoms' shortest: O–W 11.8 per nm² at 1.94–2.46 Å, Co–W 7.1 per nm² at 2.28–2.66 Å, Pd–W 7.1 per nm² at 2.51–3.18 Å", "structure": {"cell_A": [[6.063, 0.0, 0.0], [0.0, 14.016, 0.0], [0.0, 0.0, 38.4]], "symbols": "W C C W W W W C C W W W W C C W W W W C C W W W W C C W W W W C C W W W W C C W W W W C C W W W W C C W W W W C C W W W W C C W W W W C C W W W W C C W W W W C C W W W O Co Pd O O Co Pd O O Co Pd O O Co Pd O O Co Pd O O Co Pd O O Co Pd O O Co Pd O O Co Pd O O Co Pd O O Co Pd O O Co Pd O O Co Pd O O Co Pd O O Co Pd O O Co Pd O O Co Pd O O Co Pd O O Co Pd O O Co Pd O O Co Pd O O Co Pd O O Co Pd O O Co Pd O O Co Pd O", "substrate_atoms": 84, "positions_from_the_learned_potential_A": [[0.81, 2.89, 7.75], [2.15, 1.39, 7.54], [0.67, 4.93, 7.69], [0.76, 13.93, 8.09], [3.6, 0.17, 8.24], [2.33, 4.92, 9.15], [5.31, 4.83, 9.28], [3.79, 3.45, 9.35], [5.32, 6.94, 9.48], [5.32, 2.06, 9.66], [2.31, 2.04, 9.69], [3.8, 6.78, 10.91], [0.77, 6.78, 10.96], [2.29, 5.33, 11.2], [0.75, 1.85, 11.19], [0.73, 3.93, 11.46], [3.77, 3.88, 11.53], [2.29, 1.73, 12.65], [5.32, 1.69, 12.69], [3.77, 0.27, 12.95], [5.33, 3.78, 12.95], [5.32, 5.86, 13.21], [2.29, 5.82, 13.26], [3.78, 3.66, 14.36], [0.75, 3.6, 14.43], [2.3, 2.17, 14.67], [0.75, 5.7, 14.69], [0.74, 0.78, 14.98], [3.81, 0.72, 15.06], [2.33, 5.57, 16.11], [5.38, 5.57, 16.21], [3.83, 4.14, 16.42], [5.27, 0.61, 16.6], [5.36, 2.71, 16.67], [2.35, 2.67, 16.69], [3.76, 0.41, 18.16], [0.91, 0.48, 17.83], [2.4, 6.03, 18.22], [0.67, 2.55, 18.15], [0.83, 4.65, 18.26], [3.92, 4.58, 18.47], [2.25, 2.56, 19.37], [0.81, 9.9, 7.75], [2.15, 8.4, 7.54], [0.67, 11.94, 7.69], [0.76, 6.92, 8.09], [3.6, 7.18, 8.24], [2.33, 11.93, 9.15], [5.31, 11.84, 9.28], [3.79, 10.45, 9.35], [5.32, 13.95, 9.48], [5.32, 9.07, 9.66], [2.31, 9.05, 9.69], [3.8, 13.79, 10.91], [0.77, 13.79, 10.96], [2.29, 12.34, 11.2], [0.75, 8.86, 11.19], [0.73, 10.94, 11.46], [3.77, 10.89, 11.53], [2.29, 8.74, 12.65], [5.32, 8.7, 12.69], [3.77, 7.28, 12.95], [5.33, 10.78, 12.95], [5.32, 12.87, 13.21], [2.29, 12.83, 13.26], [3.77, 10.68, 14.37], [0.74, 10.62, 14.43], [2.3, 9.2, 14.68], [0.73, 12.72, 14.7], [0.75, 7.79, 14.96], [3.81, 7.74, 15.03], [2.28, 12.61, 16.12], [5.32, 12.57, 16.25], [3.77, 11.15, 16.43], [5.29, 7.63, 16.54], [5.33, 9.72, 16.62], [2.29, 9.67, 16.72], [3.7, 7.63, 18.05], [0.91, 7.47, 17.81], [2.26, 12.98, 18.27], [0.6, 9.54, 18.14], [0.73, 11.61, 18.35], [3.66, 11.49, 18.47], [2.07, 9.33, 19.48], [0.22, 11.46, 30.86], [1.24, 10.06, 30.29], [4.41, 11.47, 30.26], [2.45, 11.47, 29.82], [0.85, 10.07, 28.49], [1.97, 11.47, 27.96], [5.0, 10.07, 27.94], [3.1, 10.07, 27.4], [1.47, 11.47, 26.13], [2.59, 10.07, 25.59], [5.62, 11.47, 25.58], [3.73, 11.47, 25.04], [2.14, 10.1, 23.75], [3.31, 11.48, 23.2], [0.22, 10.07, 23.27], [4.42, 10.05, 22.69], [2.93, 11.5, 21.37], [3.99, 10.1, 20.69], [0.93, 11.44, 20.94], [5.09, 11.51, 19.93], [0.22, 0.25, 30.86], [1.24, 12.87, 30.29], [4.41, 0.25, 30.26], [2.45, 0.25, 29.82], [0.85, 12.87, 28.49], [1.97, 0.25, 27.96], [5.0, 12.87, 27.94], [3.1, 12.87, 27.4], [1.47, 0.25, 26.13], [2.59, 12.87, 25.59], [5.62, 0.25, 25.58], [3.72, 0.25, 25.03], [2.15, 12.86, 23.74], [3.26, 0.24, 23.19], [0.25, 12.88, 23.21], [4.44, 12.89, 22.64], [2.79, 0.18, 21.33], [3.96, 12.9, 20.68], [0.82, 0.27, 20.64], [4.93, 0.32, 19.9], [0.22, 3.06, 30.86], [1.24, 1.65, 30.29], [4.41, 3.06, 30.26], [2.45, 3.06, 29.82], [0.85, 1.66, 28.49], [1.97, 3.06, 27.96], [5.0, 1.66, 27.94], [3.1, 1.66, 27.4], [1.47, 3.06, 26.13], [2.59, 1.66, 25.59], [5.62, 3.06, 25.58], [3.71, 3.06, 25.02], [2.09, 1.61, 23.77], [3.18, 3.04, 23.23], [0.17, 1.63, 23.24], [4.35, 1.67, 22.67], [2.54, 2.95, 21.41], [3.85, 1.58, 20.75], [0.42, 3.15, 20.97], [4.62, 3.2, 20.03], [0.22, 5.86, 30.86], [1.24, 4.46, 30.29], [4.41, 5.86, 30.26], [2.45, 5.86, 29.82], [0.85, 4.46, 28.49], [1.97, 5.86, 27.96], [5.0, 4.46, 27.94], [3.1, 4.46, 27.4], [1.47, 5.86, 26.13], [2.59, 4.46, 25.59], [5.62, 5.86, 25.58], [3.71, 5.86, 25.01], [2.03, 4.45, 23.78], [3.13, 5.88, 23.2], [0.1, 4.48, 23.27], [4.25, 4.47, 22.69], [2.48, 5.91, 21.39], [3.54, 4.47, 20.87], [0.52, 5.85, 20.69], [4.59, 5.76, 20.07], [0.22, 8.66, 30.86], [1.24, 7.26, 30.29], [4.41, 8.66, 30.26], [2.45, 8.66, 29.82], [0.85, 7.26, 28.49], [1.97, 8.66, 27.96], [5.0, 7.26, 27.94], [3.1, 7.26, 27.4], [1.47, 8.66, 26.13], [2.59, 7.26, 25.59], [5.62, 8.66, 25.58], [3.71, 8.66, 25.01], [2.05, 7.3, 23.77], [3.23, 8.68, 23.2], [0.11, 7.23, 23.27], [4.28, 7.24, 22.62], [2.72, 8.79, 21.31], [3.6, 7.25, 20.66], [0.31, 8.5, 20.97], [4.62, 8.5, 19.74]], "relaxed_positions_A": [[0.81, 2.89, 7.75], [2.15, 1.39, 7.54], [0.67, 4.93, 7.69], [0.76, 13.93, 8.09], [3.6, 0.17, 8.24], [2.33, 4.92, 9.15], [5.31, 4.83, 9.28], [3.79, 3.45, 9.35], [5.32, 6.94, 9.48], [5.32, 2.06, 9.66], [2.31, 2.04, 9.69], [3.8, 6.78, 10.91], [0.77, 6.78, 10.96], [2.29, 5.33, 11.2], [0.75, 1.85, 11.19], [0.73, 3.93, 11.46], [3.77, 3.88, 11.53], [2.29, 1.73, 12.65], [5.32, 1.69, 12.69], [3.77, 0.27, 12.95], [5.33, 3.78, 12.95], [5.32, 5.86, 13.21], [2.29, 5.82, 13.26], [3.77, 3.64, 14.37], [0.74, 3.59, 14.44], [2.3, 2.17, 14.68], [0.74, 5.68, 14.69], [0.74, 0.75, 14.96], [3.83, 0.74, 15.05], [2.32, 5.54, 16.12], [5.36, 5.55, 16.2], [3.83, 4.12, 16.42], [5.33, 0.6, 16.56], [5.38, 2.69, 16.67], [2.36, 2.63, 16.7], [3.74, 0.42, 18.0], [0.97, 0.46, 17.85], [2.29, 6.05, 18.23], [0.7, 2.52, 18.17], [0.78, 4.63, 18.21], [3.83, 4.6, 18.48], [2.3, 2.63, 19.38], [0.81, 9.9, 7.75], [2.15, 8.4, 7.54], [0.67, 11.94, 7.69], [0.76, 6.92, 8.09], [3.6, 7.18, 8.24], [2.33, 11.93, 9.15], [5.31, 11.84, 9.28], [3.79, 10.45, 9.35], [5.32, 13.95, 9.48], [5.32, 9.07, 9.66], [2.31, 9.05, 9.69], [3.8, 13.79, 10.91], [0.77, 13.79, 10.96], [2.29, 12.34, 11.2], [0.75, 8.86, 11.19], [0.73, 10.94, 11.46], [3.77, 10.89, 11.53], [2.29, 8.74, 12.65], [5.32, 8.7, 12.69], [3.77, 7.28, 12.95], [5.33, 10.78, 12.95], [5.32, 12.87, 13.21], [2.29, 12.83, 13.26], [3.77, 10.66, 14.37], [0.75, 10.62, 14.42], [2.29, 9.19, 14.67], [0.74, 12.7, 14.73], [0.76, 7.77, 14.97], [3.77, 7.74, 15.01], [2.31, 12.6, 16.19], [5.35, 12.56, 16.24], [3.78, 11.11, 16.44], [5.3, 7.64, 16.47], [5.4, 9.72, 16.58], [2.25, 9.62, 16.72], [3.63, 7.55, 17.93], [0.74, 7.49, 17.94], [2.36, 12.94, 18.45], [0.61, 9.57, 18.15], [0.77, 11.63, 18.33], [3.68, 11.36, 18.47], [2.1, 9.36, 19.53], [0.2, 11.42, 30.84], [1.23, 10.02, 30.27], [4.4, 11.42, 30.24], [2.44, 11.42, 29.79], [0.84, 10.02, 28.47], [1.96, 11.42, 27.94], [4.99, 10.02, 27.91], [3.08, 10.02, 27.38], [1.45, 11.42, 26.11], [2.58, 10.02, 25.56], [5.61, 11.42, 25.56], [3.71, 11.43, 25.02], [2.13, 10.03, 23.73], [3.26, 11.44, 23.19], [0.21, 10.03, 23.27], [4.4, 10.04, 22.71], [2.8, 11.41, 21.37], [4.06, 10.11, 20.79], [0.83, 11.44, 20.94], [5.02, 11.54, 19.99], [0.2, 0.21, 30.84], [1.23, 12.82, 30.27], [4.4, 0.21, 30.24], [2.44, 0.21, 29.79], [0.84, 12.83, 28.47], [1.96, 0.21, 27.94], [4.99, 12.83, 27.91], [3.08, 12.83, 27.38], [1.45, 0.21, 26.11], [2.58, 12.83, 25.56], [5.61, 0.21, 25.56], [3.71, 0.21, 25.0], [2.09, 12.81, 23.73], [3.19, 0.2, 23.17], [0.17, 12.85, 23.2], [4.36, 12.85, 22.6], [2.64, 0.13, 21.32], [3.8, 12.84, 20.65], [0.67, 0.24, 20.62], [4.78, 0.25, 19.82], [0.2, 3.01, 30.84], [1.23, 1.61, 30.27], [4.4, 3.01, 30.24], [2.44, 3.01, 29.79], [0.84, 1.61, 28.47], [1.96, 3.01, 27.94], [4.99, 1.61, 27.91], [3.08, 1.61, 27.38], [1.45, 3.02, 26.11], [2.58, 1.61, 25.56], [5.61, 3.01, 25.56], [3.7, 3.01, 25.01], [2.04, 1.58, 23.75], [3.16, 3.0, 23.22], [0.12, 1.59, 23.23], [4.3, 1.61, 22.64], [2.46, 2.92, 21.44], [3.75, 1.49, 20.72], [0.38, 3.06, 20.94], [4.55, 3.1, 20.01], [0.2, 5.82, 30.84], [1.23, 4.41, 30.27], [4.4, 5.82, 30.24], [2.44, 5.82, 29.79], [0.84, 4.42, 28.47], [1.96, 5.82, 27.94], [4.99, 4.42, 27.91], [3.08, 4.42, 27.38], [1.45, 5.82, 26.11], [2.58, 4.42, 25.56], [5.61, 5.82, 25.56], [3.7, 5.82, 25.0], [2.03, 4.42, 23.76], [3.15, 5.84, 23.18], [0.1, 4.44, 23.25], [4.26, 4.41, 22.68], [2.53, 5.92, 21.36], [3.52, 4.39, 20.86], [0.58, 5.82, 20.72], [4.68, 5.58, 20.08], [0.2, 8.62, 30.84], [1.23, 7.22, 30.27], [4.4, 8.62, 30.24], [2.44, 8.62, 29.79], [0.84, 7.22, 28.47], [1.96, 8.62, 27.94], [4.99, 7.22, 27.91], [3.08, 7.22, 27.38], [1.45, 8.62, 26.11], [2.58, 7.22, 25.56], [5.61, 8.62, 25.56], [3.71, 8.62, 25.0], [2.07, 7.25, 23.74], [3.25, 8.62, 23.17], [0.14, 7.19, 23.24], [4.33, 7.18, 22.62], [2.91, 8.68, 21.22], [3.79, 7.14, 20.56], [0.08, 8.67, 20.96], [5.05, 7.84, 19.21]], "largest_force_eV_per_A": 0.044}, "notes_on_the_results": {"known_limit": "The crystals have begun to react or mix, which the values include, where atoms have lost at least half of their shortest bonds to their own crystal and are bonded to the other: 1 Pd of PdCoO₂ (from O to W). Where a line on other endings gives only their values, their warnings weren't printed. Such an ending may have a field, charge in its bands, next to no gap or rearranged atoms, as about half of those in a test of junctions did. ", "warnings": ["The interface has rearranged, moving an atom of O in PdCoO₂ by 1.3 Å. The work includes that, and another search could end elsewhere."]}, "run_times": ["structure search with the learned potential PET-MAD and D3 (184 atoms): 339 s on 16 vCPUs (AMD EPYC).", "r²SCAN+rVV10 relaxation of a slab in our DFT code, 7 runs (84 to 184 atoms): 124 to 2,571 s each on 16 vCPUs (AMD EPYC, Intel Xeon).", "r²SCAN+rVV10 single point of a slab in our DFT code, 7 runs (84 to 184 atoms): 41 to 603 s each on 16 vCPUs (AMD EPYC)."]}